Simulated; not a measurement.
{"material": "amorphous Ti₀.₉Zr₀.₁O₂ on Si", "family": "amorphous insulators on silicon, germanium and other cubic channels", "design": {"channel": "Si", "host": "Ti", "guest": "Zr", "share": 0.1, "nitrogen": 0}, "what": "band alignment of amorphous Ti₀.₉Zr₀.₁O₂ and Si(001), as the mean of 10 stacks", "method": "A stack is periodic, with two abrupt interfaces on Si(001), and has no native oxide, interlayer or hydrogen. No fixed charge is added. The insulator has just enough extra anions to take the electrons of the faces' cut bonds. The insulator was melted and quenched between the faces by the learned potential PET-MAD, with every mass set to 25 u, under restraints that keep the channel whole, its back bonds free of anions, the anions apart and the film unpolarised. Then r²SCAN relaxed it for up to about eight steps at one k-point, with the channel's inner planes held, and lined up the two sides by the potentials at their atoms. The insulator's edges are medians over 6 cells of the glass alone, which PET-MAD quenched and r²SCAN relaxed. They are from PBE0 with 1/ε∞ of exact exchange, in one snapshot of PET-MAD's zero-point and 300 K vibrations. The channel's edges are HSE06's at r²SCAN's lattice, with the valence edge raised as spin–orbit coupling raises r²SCAN's. The code is our DFT code, but for the channel's lattice and spin–orbit shift and the glass's ε∞, which are VASP's. VASP is version 6.6.1, in our patched build r9 for the channel, and our patched build r10 for the permittivity. Stacks and cells of the glass are tested by their structures, with limits of our own, and those that fail are left out of the means. A stack fails if no chain of bonds leads through its insulator, if it holds a molecule of N₂, or if it partly crystallised. A cell of the glass fails for either of the last two reasons, and also counts as partly crystallised if neighbouring cations' bond-order vectors q₆ overlap by over 0.5 on average. One with a bond between two anions is also run in r²SCAN on 2×2×2 k-points, and fails unless it has a gap of at least 0.5 eV there. Any that fail several tests are counted under only one. The method's own check against measurements was made without these tests. In 2 of the 6 cells of the glass that count, the conduction edge passes over a different number of empty levels in the snapshot than at rest, so its shift with the vibrations is partly a change of level. PET-MAD gives forces in two ways, as the gradient of its energy and by a quicker direct prediction, which needn't agree with it. The glass alone was quenched with the gradient. The stacks, and the glasses in the method's own check against measurements, were quenched with the direct forces. On average, the middles of the stacks' films are 98% as dense as the glass. The optical permittivity is from r²SCAN in VASP.", "check_against_measurements": {"summary": "This method failed its check, against internal photoemission from one group on 12 channels and photoemission from seven groups on silicon. Between channels, a change in the insulator's conduction edge over the channel's valence edge was 0.68 eV off (root mean square), where 0.5 was allowed and predicting no change gives 0.70. A change of insulator was 0.69 eV off for electrons, against 0.64, and 0.87 for holes, against 0.92. Without silica, both were about twice as far off as predicting no change. Against internal photoemission, the conduction edges of insulators other than silica lay 0.5 eV too low on silicon, on average, and 0.5 eV too high on germanium. Barriers for holes were 0.7 eV too high on average, and Al₂O₃'s and HfO₂'s on silicon 0.9 to 2.3 eV too high. Nine of the alloy channels weren't compared, SiGe among them. The channel's gap, which the barrier for electrons subtracts, is unchecked, as are the density, the permittivity and the bonds.", "properties": {}}, "caveats": ["The potential feels no long-range field, and it sets where the ions near the interface end up, and so the interface's dipole. Melting eight pairs again in r²SCAN moved their mean barriers by up to 0.7 eV, and the standard errors leave that out.", "A stack has a gap if r²SCAN gives it over 0.3 eV at its one k-point. The others are averaged in, and the mean is unsound if they are the majority.", "By our own rule, a cell is partly crystallised if its cations' strongest Bragg peak is over half a perfect crystal's. Glassy ones have 0.15 to 0.4 of it, and some lie between.", "The hybrid's gaps of these glasses can miss those of real films by about 2 eV either way. Silica's is 9.9 eV against a measured 8.9 (Afanas'ev and Stesmans, 2000)."], "against_photoemission": "This very pair wasn't compared. In the check's TiO₂ on Si, the barrier for holes is 1.13 eV above one group's measured value. This design may miss by another amount.", "percent_of_stacks_with_a_gap": 40.0, "channel_gap_ev": 1.117, "values": {"electron_barrier_ev": null, "hole_barrier_ev": null, "insulator_gap_ev": 4.596, "density_g_cm3": 3.494, "optical_permittivity": 4.691}, "standard_errors_of_sampling": {"electron_barrier_ev": 0.072, "hole_barrier_ev": 0.088, "insulator_gap_ev": 0.09, "density_g_cm3": 0.055, "optical_permittivity": 0.083}, "standard_deviation_between_stacks_ev": 0.163, "with_the_glass_edges_from": {"r2scan": {"electron_barrier_ev": null, "hole_barrier_ev": null}, "hse06": {"electron_barrier_ev": null, "hole_barrier_ev": null}, "dielectric_dependent_pbe0_at_rest": {"electron_barrier_ev": null, "hole_barrier_ev": null}}, "tests_of_the_structures": {"stacks": {"calculated": 10, "passed": 10}, "cells_of_the_glass": {"calculated": 6, "passed": 6}}, "definitions": "The barrier for holes is the channel's valence edge less the insulator's, and that for electrons is the insulator's conduction edge less the channel's. By our own rule, the glass's valence edge passes over one filled level for every 20 anions, which in oxides usually puts it 0.2 to 0.7 eV under the highest, and with nitrogen can put it further. Its conduction edge passes over up to as many empty levels that are spread over fewer than ten atoms.", "notes_on_the_results": {"why_null": "Most of this design's stacks have no gap, so charge can cross their interfaces and pin the line-up. The mean barriers are left null, as are those of each stack with no gap."}, "run_times": ["r²SCAN and HSE06 on the channel's crystal in our DFT code (8 atoms): 26 s on 16 vCPUs (Intel Xeon).", "melt and quench of the insulator on the channel with PET-MAD, 10 runs (221 atoms): 672 to 1,486 s each on 16 vCPUs (AMD EPYC, Intel Xeon).", "r²SCAN relaxation of the stack in our DFT code, 10 runs (221 atoms): 139 to 474 s each on 16 vCPUs (AMD EPYC, Intel Xeon).", "melt, quench and vibrations of the glass with PET-MAD, on its energy's gradient, 6 runs (102 atoms): 3,658 to 3,861 s each on 4 vCPUs (AMD EPYC).", "r²SCAN relaxation of the glass in our DFT code, 6 runs (102 atoms): 208 to 464 s each on 16 vCPUs (AMD EPYC, Intel Xeon).", "levels of the glass in our DFT code, once with HSE06 and twice with dielectric-dependent PBE0, 6 runs (102 atoms): 257 to 1,268 s each on 16 vCPUs (AMD EPYC, Intel Xeon)."]}